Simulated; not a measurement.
{"formula": "C14H14ClNO4", "space_group": "P-1", "property": "relaxed structure and formation energy", "method": {"name": "r²SCAN+rVV10", "program": "dft", "known_error": "On molecular and organic crystals with hydrogen in our tests, none with a Hubbard U, it put 14 formation energies 0.1 eV per atom below their measured enthalpies, and made volumes 5% too small, on average. Its competing phases and elements may have used any of our builds. Put on one zero, their energies agreed within 0.13 meV per atom in nine of ten, but about one magnetic run in fifty ended in another state."}, "notes": ["The hull is built from a list of measured and predicted phases of these elements, in the same method. Most of those were relaxed by a learned potential and then loosely by DFT, which in a few left the potential's cell as it was.", "The formation energy leaves out zero-point energy, which matters with so much hydrogen.", "The cohesive energy is relative to free atoms, and not to free molecules.", "An organic compound can lie far above the hull and still keep, since its bonds change only over high barriers.", "The groups are judged by their atoms' distances, and leave out bonds to metals.", "A label such as C1 counts that element's sites, in the structure's order.", "The formation energy is relative to graphite, H₂ molecules, O₂ molecules, N₂ molecules and Cl₂ molecules.", "Our list of phases has no other structure of this formula, so none was compared."], "caution": "Some of these results are doubtful; see the notes after them.", "structure": {"cell": {"a": 7.342, "b": 9.619, "c": 9.588, "alpha": 76.16, "beta": 73.03, "gamma": 86.48}, "sites": [["C", "2i", 0.0183, 0.3962, 0.2825], ["C", "2i", 0.0741, 0.6317, 0.1194], ["C", "2i", 0.1168, 0.4834, 0.1453], ["C", "2i", 0.1164, 0.5485, 0.6108], ["C", "2i", 0.1453, 0.3986, 0.6497], ["C", "2i", 0.1656, 0.7235, 0.9791], ["C", "2i", 0.1814, 0.9526, 0.8155], ["C", "2i", 0.2168, 0.6452, 0.4667], ["C", "2i", 0.2506, 0.4273, 0.0325], ["C", "2i", 0.2753, 0.0298, 0.3817], ["C", "2i", 0.2776, 0.8886, 0.3395], ["C", "2i", 0.2955, 0.6653, 0.8723], ["C", "2i", 0.3395, 0.5183, 0.898], ["C", "2i", 0.3933, 0.2196, 0.9559], ["H", "2i", 0.0478, 0.283, 0.3055], ["H", "2i", 0.1193, 0.0572, 0.8224], ["H", "2i", 0.1363, 0.9096, 0.7347], ["H", "2i", 0.1316, 0.059, 0.4385], ["H", "2i", 0.1924, 0.8889, 0.2628], ["H", "2i", 0.337, 0.9618, 0.7795], ["H", "2i", 0.3297, 0.115, 0.2817], ["H", "2i", 0.3338, 0.2382, 0.8612], ["H", "2i", 0.3635, 0.0253, 0.4567], ["H", "2i", 0.366, 0.733, 0.7642], ["H", "2i", 0.3897, 0.1052, 0.0069], ["H", "2i", 0.4219, 0.8558, 0.2891], ["H", "2i", 0.4437, 0.4796, 0.8101], ["H", "2i", 0.461, 0.7392, 0.0818], ["O", "2i", 0.1156, 0.863, 0.9621], ["O", "2i", 0.1967, 0.783, 0.4767], ["O", "2i", 0.2768, 0.2843, 0.07], ["O", "2i", 0.3042, 0.6094, 0.3529], ["N", "2i", 0.0559, 0.3136, 0.7753], ["Cl", "2i", 0.3153, 0.3144, 0.5274]], "relaxed_in": "r²SCAN+rVV10", "before_relaxation": {"source": "a measured one from the Crystallography Open Database", "space_group": "P-1", "cell": {"a": 7.512, "b": 9.759, "c": 9.811, "alpha": 76.07, "beta": 72.02, "gamma": 86.04}, "sites": [["C", "2i", 0.0148, 0.3961, 0.2844], ["C", "2i", 0.0711, 0.6284, 0.1225], ["C", "2i", 0.1134, 0.4824, 0.1481], ["C", "2i", 0.1181, 0.5483, 0.6111], ["C", "2i", 0.1467, 0.4, 0.6496], ["C", "2i", 0.1635, 0.7191, 0.9837], ["C", "2i", 0.1753, 0.9465, 0.8236], ["C", "2i", 0.2188, 0.6435, 0.4676], ["C", "2i", 0.2471, 0.4268, 0.0367], ["C", "2i", 0.2755, 0.0234, 0.3837], ["C", "2i", 0.2832, 0.8835, 0.3428], ["C", "2i", 0.2922, 0.6618, 0.8789], ["C", "2i", 0.3355, 0.5158, 0.9045], ["C", "2i", 0.3883, 0.2198, 0.9624], ["H", "2i", 0.0397, 0.2999, 0.3045], ["H", "2i", 0.1201, 0.0381, 0.824], ["H", "2i", 0.1382, 0.9057, 0.7566], ["H", "2i", 0.1478, 0.0451, 0.4304], ["H", "2i", 0.2118, 0.8873, 0.2747], ["H", "2i", 0.3092, 0.9552, 0.7927], ["H", "2i", 0.3262, 0.0958, 0.2965], ["H", "2i", 0.339, 0.2402, 0.8804], ["H", "2i", 0.3474, 0.0184, 0.4504], ["H", "2i", 0.3526, 0.7205, 0.7884], ["H", "2i", 0.3892, 0.1194, 0.0001], ["H", "2i", 0.4116, 0.8599, 0.2961], ["H", "2i", 0.4239, 0.4804, 0.8317], ["H", "2i", 0.4863, 0.7439, 0.0691], ["O", "2i", 0.1137, 0.8579, 0.9681], ["O", "2i", 0.2035, 0.779, 0.4785], ["O", "2i", 0.2737, 0.2846, 0.0754], ["O", "2i", 0.3013, 0.6079, 0.3551], ["N", "2i", 0.059, 0.3154, 0.7739], ["Cl", "2i", 0.3141, 0.3166, 0.5282]]}}, "values": {"formation_energy_eV_per_atom": -0.252, "energy_above_hull_meV_per_atom": 268, "cohesive_energy_eV_per_atom": 4.9, "band_gap_eV": 1.98, "gap_is_direct": false, "least_direct_gap_eV": 2.01, "density_g_per_cm3": 1.56, "volume_Å3_per_atom": 9.25, "magnetic_order": "none", "covalent_groups_of_non_metals_per_formula_unit": {"C14H14ClNO4": 1}, "dimensions_of_bonding": 0, "is_polar": false, "nearest_neighbours_Å": {"C–H": 1.08, "C–O": 1.21, "C–N": 1.3, "C–C": 1.38, "C–Cl": 1.75}, "neighbours": {"C1, C12 and C13": "1 H at 1.08 Å and 2 C at 1.38 to 1.41 Å (C–C–C 120 to 122°)", "C2": "1 N at 1.36 Å and 2 C at 1.42 Å", "C3 and C4": "3 C at 1.38 to 1.48 Å", "C5": "1 N at 1.30 Å, 1 C at 1.42 Å (N–C–C 125°) and 1 Cl at 1.75 Å", "C6 and C9": "1 O at 1.35 Å and 2 C at 1.38 to 1.42 Å", "C7 and C14": "3 H at 1.09 to 1.10 Å and 1 O at 1.42 Å", "C8": "2 O at 1.21 and 1.35 Å and 1 C at 1.48 Å", "C10": "3 H at 1.09 Å and 1 C at 1.51 Å", "C11": "2 H at 1.09 Å (109° apart), 1 O at 1.45 Å and 1 C at 1.51 Å (O–C–C 107°)", "H1, H2, H3, H4, H5, H6, H7, H8, H9, H10, H11, H12, H13 and H14": "1 C at 1.08 to 1.10 Å", "O1, O2 and O3": "2 C at 1.35 to 1.45 Å (116 to 117° apart)", "O4": "1 C at 1.21 Å", "N": "2 C at 1.30 and 1.36 Å (119° apart)", "Cl": "1 C at 1.75 Å"}, "lowest_mixture_of_other_formulas": [{"formula": "C", "share_of_atoms": 0.397}, {"formula": "H2O", "space_group": "R-3", "share_of_atoms": 0.353, "formation_energy_eV_per_atom": -1.067, "structure_is_from": "the Materials Project"}, {"formula": "NH4Cl", "space_group": "P-43m", "share_of_atoms": 0.176, "formation_energy_eV_per_atom": -0.706, "structure_is_from": "the Materials Project"}, {"formula": "CH4", "space_group": "I-43m", "share_of_atoms": 0.073, "formation_energy_eV_per_atom": -0.258, "structure_is_from": "the Materials Project"}], "energy_above_that_mixture_meV_per_atom": 268}, "measured": ["Measured at 150 K: a = 7.512 Å, b = 9.759 Å, c = 9.811 Å, α = 76.07°, β = 72.02° and γ = 86.04° (Hayour et al., Acta Crystallographica E, 2014; COD 2239885). The relaxed volume is 5.3% smaller. In the measured cell, the relaxed fractional coordinates put every atom but H within 0.09 Å of its measured place, and every H within 0.24 Å. A measured place of H is often rough, above all where it was found with X-rays, which hardly see H and put it too near the atom that it is bonded to."], "notes_on_the_results": {"notes": ["DFT reaches this structure both by itself and after a learned potential has taken the relaxation's first steps. No distortion of lower symmetry was looked for, except any that an order of spins or orbitals brings, so the crystal may be unstable against one.", "Its volume ends 5% smaller than in the measured structure from which it began. The calculation leaves out thermal and zero-point expansion.", "The strongest bonds, judged by their lengths, form separate C₁₄H₁₄O₄NCl groups, and the shortest contact between those is H–H at 2.17 Å. Between atoms other than H it is C–O at 3.14 Å.", "No moments survive from a start with parallel spins.", "The band gap is indirect, from the zone-boundary point k = (0.5, 0, 0.5) to Γ. The least direct gap lies at the zone-boundary point k = (0.5, 0, 0). Here k is in the reciprocal axes of the conventional cell.", "In our tests on crystals of molecules, so narrow a gap in r²SCAN+rVV10 was typically 25 to 40% narrower than HSE06's, which may itself be too narrow."]}, "run_times": {"relaxation_and_ground_state": ["The learned potential PET-MAD, first guess at the structure, which DFT may not use (68 atoms): 2.0 min on 4 vCPUs (AMD EPYC).", "r²SCAN+rVV10 single point, 2 runs (68 atoms, 18 k-points, spin-polarised): 12 to 17 s each on 16 vCPUs (AMD EPYC).", "r²SCAN+rVV10 relaxation, 5 runs (68 atoms): from 15 s (18 k-points, 2 steps) to 31 s (72 k-points, 2 steps) on 16 vCPUs, summing to 1.9 min.", "r²SCAN+rVV10 single point with band energies, 2 runs (68 atoms, 18 k-points): 16 s (bands at 67 k-points) and 24 s (bands at 77 k-points) on 16 vCPUs (AMD EPYC).", "Together these used 57 vCPU-minutes."]}}